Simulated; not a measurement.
{"formula": "SrCaPdO3", "space_group": "C2/m", "property": "effective masses", "method": {"name": "r²SCAN without spin–orbit coupling or phonons, as the bare bands' conductivity masses, averaged over each edge's carriers at 300 K", "program": "The DFT code and BoltzTraP2 26.3.1"}, "notes": ["A carrier's mass is the harmonic mean over directions.", "The distance to the next band is the least at one k-point, among the states within 0.1 eV of the edge.", "Values are capped at 50 mₑ. A heavier mass is only rough, and the interpolation's noise can make it far too light.", "Coordinates of k are in the reciprocal axes of the conventional cell."], "caution": "Some of these results are doubtful; see the notes after them.", "structure": {"cell": {"a": 12.986, "b": 3.939, "c": 6.856, "beta": 105.29}, "sites": [["Sr", "4i", 0.1477, 0, 0.0756], ["Ca", "4i", 0.1486, 0, 0.5724], ["Pd", "4i", 0.4981, 0, 0.7473], ["O", "4i", 0.0001, 0, 0.2794], ["O", "4i", 0.3344, 0, 0.6604], ["O", "4i", 0.3396, 0, 0.1766]], "relaxed_in": "r²SCAN", "starting_structure": "a calculated one from the Alexandria database"}, "values": {"electron_mass_mₑ": 0.5, "electron_masses_by_direction_mₑ": {"along b": 0.18, "at 3° from the normal to the bc plane": 3.4, "at 3° from c": 8.1}, "electron_density_of_states_mass_mₑ": 1.5, "effective_density_of_conduction_states_at_300_K_per_cm3": 4.7e+19, "conduction_bottom_at": "Γ", "distance_to_the_next_conduction_band_eV": 0.11, "hole_mass_mₑ": 1.8, "hole_masses_by_direction_mₑ": {"along b": 0.64, "along c": 8.2, "normal to the bc plane": "over 50"}, "hole_density_of_states_mass_mₑ": 5.7, "effective_density_of_valence_states_at_300_K_per_cm3": 3.5e+20, "valence_top_at": "zone-boundary point k = (0.5, 0.5, 0)", "distance_to_the_next_valence_band_eV": 0.07}, "ground_state": {"method": "r²SCAN", "program": "dft", "energy_above_hull_meV_per_atom": 33, "magnetic_order": "none"}, "notes_on_the_results": {"notes": ["Holes, whose edge lies at the zone-boundary point k = (0.5, 0.5, 0): 0.64 mₑ along b, 8.22 along c and 510 normal to the bc plane, with a harmonic mean of 1.79. Their density-of-states mass, with all bands and valleys, is 5.75 mₑ. At the edge's own wavevector, the next band lies 0.10 eV lower. Among the states within 0.1 eV of the edge, that vertical distance falls to about 0.07 eV.", "The gap of these bands, 0.71 eV, is well under HSE06's with spin–orbit coupling, 2.15, so a light band's mass is probably too light.", "The remaining notes are on the crystal's structure and ground state.", "In our tests on compounds of Rh, Ir, Pd, Pt or Au with oxygen or a halogen, so narrow a gap in r²SCAN was typically 45 to 65% narrower than HSE06's, which may itself be too wide."], "on_the_method": {"known_error": "These bands' gap is far from HSE06's, which our tests don't cover, and a light band's mass can then be off by a factor of two or more."}}, "run_times": {"this_property": ["r²SCAN single point with band energies, 5 runs (12 atoms, 128 k-points): from 9 s (bands at 86 k-points) to 12 s (bands at 320 k-points) on 16 vCPUs (AMD EPYC), summing to 52 s.", "BoltzTraP2, band interpolation and Boltzmann transport (12 atoms, 7 bands, 595 irreducible k-points): 10 s on 4 vCPUs (AMD EPYC).", "Together these used 15 vCPU-minutes."]}}